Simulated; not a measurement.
{"formula": "Ba2Nb6O15(TeO3)2", "space_group": "C2/m", "property": "effective masses", "method": {"name": "r²SCAN without spin–orbit coupling or phonons, as the bare bands' conductivity masses, averaged over each edge's carriers at 300 K", "program": "The DFT code and BoltzTraP2 26.3.1", "known_error": "We have no test on bands as narrow as its holes', whose masses depend strongly on the functional, and whose real carriers often hop as small polarons, while in our tests the electrons' masses of 12 semiconductors were 8% off HSE06's."}, "notes": ["A carrier's mass is the harmonic mean over directions.", "The distance to the next band is the least at one k-point, among the states within 0.1 eV of the edge.", "Coordinates of k are in the reciprocal axes of the conventional cell.", "The remaining notes are on the crystal's structure and ground state.", "The gap in r²SCAN is typically 20 to 30% too narrow, by our tests."], "values": {"electron_mass_mₑ": 1.2, "electron_masses_by_direction_mₑ": {"along b": 0.57, "at 3° from a": 1.9, "at 3° from the normal to the ab plane": 3.5}, "electron_density_of_states_mass_mₑ": 2.9, "effective_density_of_conduction_states_at_300_K_per_cm3": 1.2e+20, "conduction_bottom_at": "near k = (0, 0.07, 0.5)", "distance_to_the_next_conduction_band_eV": 0.0, "hole_mass_mₑ": 4.1, "hole_masses_by_direction_mₑ": {"along a": 2.1, "along b": 4.3, "normal to the ab plane": 47}, "hole_density_of_states_mass_mₑ": 4.9, "effective_density_of_valence_states_at_300_K_per_cm3": 2.7e+20, "valence_top_at": "zone-boundary point k = (1, 0, −0.5)", "distance_to_the_next_valence_band_eV": 0.01}, "structure": {"cell": {"a": 16.757, "b": 5.705, "c": 9.645, "beta": 96.78}, "sites": [["Ba", "4i", 0.1393, 0, 0.5285], ["Nb", "4i", 0.0982, 0, 0.9155], ["Nb", "4i", 0.3234, 0, 0.8308], ["Nb", "4i", 0.4808, 0, 0.3369], ["Te", "4i", 0.2746, 0, 0.2493], ["O", "2a", 0, 0, 0], ["O", "4h", 0, 0.2788, 0.5], ["O", "4i", 0.2095, 0, 0.8496], ["O", "4i", 0.358, 0, 0.3975], ["O", "4i", 0.4183, 0, 0.7209], ["O", "8j", 0.0659, 0.2408, 0.7788], ["O", "8j", 0.145, 0.2489, 0.0535], ["O", "8j", 0.2183, 0.2407, 0.331]], "relaxed_in": "r²SCAN", "starting_structure": "a measured one from the Crystallography Open Database"}, "ground_state": {"method": "r²SCAN", "program": "dft", "energy_above_hull_meV_per_atom": 0, "magnetic_order": "none"}, "run_times": {"this_property": ["r²SCAN single point with band energies, 6 runs (31 atoms, 24 k-points): from 18 s (bands at 36 k-points) to 55 s (bands at 320 k-points) on 16 vCPUs (AMD EPYC), summing to 4.0 min.", "BoltzTraP2, band interpolation and Boltzmann transport (31 atoms, 11 bands, 778 irreducible k-points): 24 s on 4 vCPUs (AMD EPYC).", "Together these used 65 vCPU-minutes."]}}